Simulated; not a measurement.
{"formula": "RaTa6O16", "space_group": "Amm2", "property": "refractive index and optical absorption", "method": {"name": "r²SCAN by independent particles, moved to HSE06's gap, without excitons, local fields, phonons or spin–orbit coupling", "program": "dft", "known_error": "In our tests on 54 crystals with direct gaps over 1.2 eV, it missed the refractive index measured below the gap by 3% on average, while Abbe numbers were about a quarter too high, and absorption near the edge was often only half the measured."}, "notes": ["The onsets share the error of HSE06's gap. In our tests on 25 oxides of early transition metals to which it gave 2 to 4 eV, HSE06 missed the measured gap, mostly an edge of absorption, by 0.4 eV on average, and was usually too wide.", "Coordinates of k are in the reciprocal axes of the conventional cell.", "The remaining notes are on the crystal's structure and ground state.", "Nearly all the compounds of Ra from which the hull is built are copies of like elements' compounds, so a missing competing phase is likelier than usual.", "The gap in r²SCAN is typically 20 to 30% too narrow, by our tests."], "values": {"refractive_index_at_long_wavelengths": 2.15, "electronic_permittivity": 4.63, "refractive_index_at_589_nm": 2.22, "refractive_index_at_589_nm_by_polarisation": {"along a": 2.36, "along b": 2.11, "along c": 2.18}, "birefringence_at_long_wavelengths": 0.212, "birefringence_at_589_nm": 0.25, "abbe_number": 25, "onset_of_direct_absorption_at_1_per_μm_eV": 4.52, "onset_above_band_gap_eV": 0.85, "onset_of_direct_absorption_at_10_per_μm_eV": 4.75, "direct_absorption_at_589_nm_per_μm": 0, "efficiency_of_an_ideal_solar_cell_0.5_μm_thick_by_direct_absorption_percent": 0.0}, "structure": {"cell": {"a": 3.886, "b": 10.285, "c": 15.258}, "sites": [["Ra", "2a", 0, 0, 0.0023], ["Ta", "2b", 0.5, 0, 0.1996], ["Ta", "2b", 0.5, 0, 0.4117], ["Ta", "4e", 0.5, 0.1856, 0.5867], ["Ta", "4e", 0.5, 0.1862, 0.8335], ["O", "2a", 0, 0, 0.1923], ["O", "2a", 0, 0, 0.4081], ["O", "2b", 0.5, 0, 0.5458], ["O", "2b", 0.5, 0, 0.8755], ["O", "4d", 0, 0.1788, 0.8516], ["O", "4d", 0, 0.1915, 0.5835], ["O", "4e", 0.5, 0.1218, 0.2996], ["O", "4e", 0.5, 0.1274, 0.1023], ["O", "4e", 0.5, 0.151, 0.7129], ["O", "4e", 0.5, 0.2005, 0.4513]], "relaxed_in": "r²SCAN", "starting_structure": "a guess, made by putting other elements into another crystal's structure, with its cell estimated from like compounds, by learned potentials and a fit to DFT's volumes"}, "ground_state": {"method": "r²SCAN", "program": "dft", "energy_above_hull_meV_per_atom": 14, "magnetic_order": "none"}, "notes_on_the_results": {"notes": ["Every transition is moved up by 0.95 eV, which makes the least direct gap 4.41 eV, as in HSE06. The band gap in HSE06 is 3.67 eV, and without phonons nothing is absorbed between the two.", "The transition across r²SCAN's least direct gap, at the zone-boundary point k = (0, 0.5, 0.5), is weak: its Kane energy 2|p|²/m is 0.03 eV, as a mean over polarisations (0.10 along a, 0.00 along b and 0.00 along c). The first transition at that point whose mean Kane energy is 1 eV or more lies 0.38 eV higher.", "Some polarisation reaches 1 per μm at 4.48 eV, and at 4.60 eV all of them do, a spread of 0.11 eV. By axis, it is first reached at 4.48 eV along a, 4.54 eV along b and 4.60 eV along c.", "Up to 11 eV, the mean ε₂, smoothed by 0.1 eV, has a peak of 6.8 at 6.6 eV."]}, "run_times": {"this_property": ["HSE06 single point with band energies (23 atoms, 54 k-points, bands at 4 k-points): 50 s on 32 vCPUs (Intel Xeon).", "r²SCAN single point with independent-particle optics, 2 runs (23 atoms, 63 k-points): 86 s (1 k-point for the optics, 71 empty bands) and 23 min (102 empty bands, k·p interpolation between the k-points) on 4 vCPUs (Intel Xeon).", "Together these used 2.1 vCPU-hours."]}}